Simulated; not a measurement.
{"formula": "Ba2ZnInN", "space_group": "P2_1/m", "property": "orbital make-up of the electronic states", "method": {"name": "r²SCAN+rVV10, with Löwdin's projections of the states", "program": "our DFT code", "known_error": "In our tests on 61 crystals, our DFT code and VASP agreed within 0.05 eV on a centre and 1 point on a share nine times in ten, but another choice of orbitals often changes a share by 10 to 60% of itself, and typically moves a centre by 0.1 eV, or by 0.3 for an early metal's d and 0.7 for a metal's p."}, "notes": ["Our DFT code projects the states on free atoms' orbitals, made orthogonal by Löwdin's method, and our own script averages over energy, so counts and shares are approximate.", "A shell's centre is the mean energy of the middle 80% of its filled states, over all its element's atoms, and its marks are the means around their 10% and 90% points. Its count includes its share of the bonds, so a formally empty shell has one too.", "What a shell has below the lowest energy that is counted, as in the 2s bands of N, O and F, is left out, so its count can be short.", "In our tests against measurement (in arXiv:1505.05245 and arXiv:2007.11150), r²SCAN put the d states of Zn and Cd 1.6 to 3.2 eV too high.", "Densities of states are of both spins, and are converged to about 5%, except beside narrow peaks and in dips. Those at the Fermi level are averaged over about 0.1 eV, so beside a steep edge they take in its tail.", "The rest of the states lies in shells that aren't named, such as most elements' outer s, or in no orbital, as between the atoms. Most metals' empty p shells aren't projected on, so their neighbours' counts and shares take in part of that weight.", "The empty d shell of Ba is projected on for the shares, and not for the counts.", "The d shell of Ba is wide enough to take in part of the neighbours' states, so its weight at the Fermi level can be too high.", "These states are calculated without spin–orbit coupling, which would split Ba 5p and In 5p."], "structure": {"cell": {"a": 8.098, "b": 4.124, "c": 9.372, "beta": 112.2}, "sites": [["Ba", "2e", 0.1837, 0.25, 0.4697], ["Ba", "2e", 0.1891, 0.25, 0.8814], ["Zn", "2e", 0.5736, 0.25, 0.2482], ["In", "2e", 0.6562, 0.25, 0.7713], ["N", "2e", 0.83, 0.25, 0.3209]], "relaxed_in": "r²SCAN+rVV10", "starting_structure": "a calculated one from the Alexandria database"}, "values": {"filled_shells": {"Ba 5p": {"electrons_per_atom": 6.0, "centre_eV": -13.37, "lower_mark_eV": -14.3, "upper_mark_eV": -12.5}, "Zn 3d": {"electrons_per_atom": 9.9, "centre_eV": -7.18, "lower_mark_eV": -7.3, "upper_mark_eV": -7.0}, "In 5s": {"electrons_per_atom": 1.7, "centre_eV": -5.09, "lower_mark_eV": -6.8, "upper_mark_eV": -2.6}, "In 5p": {"electrons_per_atom": 2.8, "centre_eV": -1.09, "lower_mark_eV": -3.7, "upper_mark_eV": -0.2}, "N 2p": {"electrons_per_atom": 4.7, "centre_eV": -1.99, "lower_mark_eV": -3.6, "upper_mark_eV": -1.0}}, "states_at_the_fermi_level_per_eV_per_atom": 0.48, "mean_states_per_eV_per_atom_in_ranges_from_the_fermi_level": {"−1.5 to 0 eV": 0.51, "−0.3 to 0 eV": 0.43, "0 to 0.3 eV": 0.48, "0 to 1.5 eV": 0.41}, "shares_at_the_fermi_level_percent": {"In 5p": 53, "Ba 5d": 27, "N 2p": 7, "In 5s": 1, "Zn 3d": 1, "the rest": 11}, "states_at_the_fermi_level_per_eV_per_atom_of_its_element": {"Ba 5d": 0.32, "Zn 3d": 0.016, "In 5s": 0.031, "In 5p": 1.25, "N 2p": 0.18}}, "ground_state": {"method": "r²SCAN+rVV10", "program": "our DFT code", "energy_above_hull_meV_per_atom": 87, "magnetic_order": "none"}, "notes_on_the_results": {"notes": ["Energies are from the Fermi level, and states are counted down to −12 eV, or −17 for Ba 5p, Zn 3d and In 5s. A shell may have gaps between its marks, so its centre is a mean and needn't be a level. Weight in a distant band can pull a mark far out, and the centre too.", "Within 1.5 eV of the Fermi level the density of states, per eV and atom and averaged over about 0.1 eV, is highest (0.79) at −0.50 eV. It stays above half of that from −1.18 to +0.47 eV. Within 1.5 eV of the Fermi level it is lowest (0.15) at +0.65 eV."]}, "run_times": {"this_property": ["Our DFT code, r²SCAN+rVV10 single point with density of states, 2 runs (10 atoms, 180 k-points, 1,152-point k-mesh for the density of states): 44 to 52 s each on 16 vCPUs (AMD EPYC).", "Of these, the runs added for the analysis of the shells (methods run: r²SCAN+rVV10) used 12 vCPU-minutes.", "Of these, the runs added for the analysis of the Fermi level (methods run: r²SCAN+rVV10) used 14 vCPU-minutes.", "A calculation may also rest on runs that weren't added for it."]}}